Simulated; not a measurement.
{"formula": "BaSrAs2", "space_group": "P-62m", "property": "band gap under pressure", "method": {"name": "r²SCAN+rVV10, from cells of slightly less and more volume with the shape and atoms relaxed, at 0 K", "program": "dft", "known_error": "In our tests of r²SCAN on nine mostly stiff crystals without moments, the gap's dE/d ln V was on average 1.0 eV from the measured one and its dE/dP 7 meV per GPa, though a soft crystal's error per GPa can be many times that."}, "caution": "Some of these results are doubtful; see the notes after them.", "values": {"gap_slope_with_pressure_meV_per_GPa": 9.4, "gap_slope_with_log_volume_eV": -0.38, "least_direct_gap_slope_with_log_volume_eV": 0.46, "hydrostatic_bulk_modulus_GPa": 40.4}, "structure": {"cell": {"a": 8.555, "c": 6.297}, "sites": [["Ba", "3f", 0.3098, 0, 0], ["Sr", "3g", 0.6481, 0, 0.5], ["As", "2e", 0, 0, 0.3056], ["As", "4h", "1/3", "2/3", 0.2092]], "relaxed_in": "r²SCAN+rVV10", "starting_structure": "a calculated one from the Open Quantum Materials Database"}, "ground_state": {"method": "r²SCAN+rVV10", "program": "dft", "energy_above_hull_meV_per_atom": 41, "band_gap_eV": 0.31, "magnetic_order": "none"}, "notes_on_the_results": {"notes": ["With 1% less and more volume (steps of 0.01 in ln V), and the shape and atoms relaxed, the pressure changes by +0.41 and −0.40 GPa, which is a bulk modulus of 40.4 GPa. Each 1% of volume changes a by 0.30% and c by 0.40%.", "The r²SCAN+rVV10 gap changes by +4 meV when squeezed and by −4 meV when stretched, so dE/d ln V is −0.38 eV and dE/dP is 9.4 meV per GPa.", "The least direct gap changes by −5 meV when squeezed and by +4 meV when stretched, so its dE/d ln V is 0.46 eV and its dE/dP is −11.3 meV per GPa.", "A slope of under 1 eV in the volume is within the method's error, so even its sign is unsure.", "The remaining notes are on the crystal's structure and ground state.", "Another structure of this formula, one from OQMD in space group P-62m too but with its atoms arranged differently, lies 38 meV per atom below the crystal.", "In r²SCAN+rVV10, a gap as narrow as this crystal's is often half the real one, or less."]}, "run_times": {"this_property": ["r²SCAN+rVV10 relaxation in a fixed cell, 5 runs (12 atoms, 150 k-points): from 10 s (1 step) to 18 s (4 steps) on 16 vCPUs (AMD EPYC), summing to 75 s.", "r²SCAN+rVV10 single point with band energies, 3 runs (12 atoms, 80 k-points, bands at 28 k-points): 9 s each on 16 vCPUs (AMD EPYC), summing to 27 s.", "Together these used 27 vCPU-minutes."]}}